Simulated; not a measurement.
{"formula": "Ba8In6O17", "space_group": "C2/m", "property": "refractive index and optical absorption", "method": {"name": "r²SCAN by independent particles, moved to HSE06's gap, without excitons, local fields, phonons or spin–orbit coupling", "program": "dft", "known_error": "In our tests on 54 crystals with direct gaps over 1.2 eV, it missed the refractive index measured below the gap by 3% on average, while Abbe numbers were about a quarter too high, and absorption near the edge was often only half the measured."}, "notes": ["The onsets share the error of HSE06's gap. In our tests on 31 oxides and halides of Zn, Cd, Ga, In, Ge, Sn or Sb, HSE06's gap was nearly always narrower than the measured one, by 0.55 eV on average.", "The remaining notes are on the crystal's structure and ground state.", "The gap of an oxide of Zn, Cd, In or tetravalent Sn in r²SCAN is often half the real one."], "caution": "Some of these results are doubtful; see the notes after them.", "values": {"refractive_index_at_long_wavelengths": 2.01, "electronic_permittivity": 4.03, "refractive_index_at_589_nm": 2.14, "refractive_index_at_589_nm_by_polarisation": {"at 44° from a": 2.04, "along b": 2.17, "at 44° from c": 2.2}, "birefringence_at_long_wavelengths": 0.101, "birefringence_at_589_nm": 0.162, "abbe_number": null, "onset_of_direct_absorption_at_1_per_μm_eV": 2.24, "onset_above_band_gap_eV": 0.57, "onset_of_direct_absorption_at_10_per_μm_eV": 4.52, "direct_absorption_at_589_nm_per_μm": 0.15, "efficiency_of_an_ideal_solar_cell_0.5_μm_thick_by_direct_absorption_percent": 13.0}, "structure": {"cell": {"a": 6.122, "b": 29.406, "c": 6.107, "beta": 90.07}, "sites": [["Ba", "8j", 0.2429, 0.2055, 0.7654], ["Ba", "8j", 0.2431, 0.4316, 0.2573], ["In", "4i", 0.2368, 0, 0.2361], ["In", "8j", 0.229, 0.3598, 0.726], ["O", "2a", 0, 0, 0], ["O", "2b", 0, 0.5, 0], ["O", "2c", 0, 0, 0.5], ["O", "4g", 0, 0.3629, 0], ["O", "4h", 0, 0.1339, 0.5], ["O", "4h", 0, 0.3415, 0.5], ["O", "8j", 0.1841, 0.2074, 0.1946], ["O", "8j", 0.189, 0.432, 0.6927]], "relaxed_in": "r²SCAN", "starting_structure": "a calculated one from the Materials Project"}, "ground_state": {"method": "r²SCAN", "program": "dft", "energy_above_hull_meV_per_atom": 80, "magnetic_order": "none"}, "notes_on_the_results": {"notes": ["Every transition is moved up by 0.74 eV, which makes the least direct gap 1.67 eV, as in HSE06. That is also its band gap.", "The transition across r²SCAN's least direct gap, at Γ, is forbidden or nearly so: its Kane energy 2|p|²/m is under 0.01 eV. The first transition at that point whose mean Kane energy is 1 eV or more lies 2.84 eV higher.", "Direct absorption that is under 1 per μm, but can still matter in a thick piece, begins at the least direct gap of 1.67 eV.", "The polarisations' onsets lie close together: their spread, from where one reaches 1 per μm to where all do, is 0.06 eV.", "Up to 9 eV, the mean ε₂, smoothed by 0.1 eV, has a peak of 4.0 at 8.0 eV.", "Light of 589 nm lies above the direct gap, so the index there is the real part of a complex one, which we haven't tested and which can change fast with the wavelength. The mean index rises by 0.0611 from 656 to 486 nm, for an Abbe number of 18.7, which doesn't count, since the crystal absorbs at or near those wavelengths.", "Sunlight (AM1.5G) offers 23.3 mA/cm² above the band gap of 1.67 eV, of which a film 500 nm thick on a mirror, with no reflection at its front, absorbs 10.4. With only the radiative loss of a perfect absorber with that gap, a film's efficiency would be 13.0%.", "The remaining notes are on the crystal's structure and ground state.", "The crystal's relaxation began in space group P-1 with 31 atoms in the primitive cell, and ended within 0.03 Å of the higher symmetry of space group C2/m."]}, "run_times": {"this_property": ["HSE06 single point with band energies (31 atoms, 30 k-points, bands at 6 k-points): 45 s on 32 vCPUs (AMD EPYC).", "r²SCAN single point with independent-particle optics, 2 runs (31 atoms, 60 k-points): 45 s (1 k-point for the optics, 82 empty bands) and 27 min (149 empty bands, k·p interpolation between the k-points) on 16 vCPUs (AMD EPYC).", "Together these used 7.8 vCPU-hours."]}}